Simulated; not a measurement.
{"material": "amorphous SiO₂/largely crystalline HfO₂ with an oxide layer of 50% Y and 50% Zr", "family": "dipole layers between amorphous silica and largely crystalline hafnia", "design": {"dopant": "Y", "codopant": "Zr", "share": 50}, "added_cations_1e14_per_cm2": {"Y": 3.63, "Zr": 3.63}, "method": "Learned potentials made this structure. NEP89 quenched the two films, and PET-MAD relaxed them, and then, with every mass set to 25 u, melted the middle of the stack at 5000 K, held it at 3200 K for 4.5 ps, cooled it to 1400 K in 9 ps and then to 100 K, and relaxed it. r²SCAN at 500 eV (PAW, Γ point, dipole correction) then relaxed it for up to 12 steps, towards 0.12 eV/Å. Atoms tagged 0 stayed where the potentials put them, and those tagged 2 moved as one body. The undoped stacks' and crystalline oxides' values were calculated beforehand in the DFT code, with the same PAW files. A threshold shift is the vacuum step of a blank, which is the same stack with a layer of HfO₂, less this stack's.", "check_against_measurements": "This method missed its check: for six elements, differences between mean shifts were 0.32 V off, where 0.25 was allowed and predicting no change gives 0.44. That supports a large change's direction, and not its size. The other quantities are unchecked. Measured with Y alone, in other stacks: −0.14 V for 0.1 nm of its oxide, and −0.22 V for 0.7 nm (Zheng et al., IEEE Transactions on Electron Devices, 2022). No measured shift was compared for Zr.", "limits": "There is no silicon channel, gate metal or fixed charge, and the layer was put at the interface by hand. The potentials have no explicit long-range electrostatics. PET-MAD's energies favour large dipoles more than r²SCAN's do, so it probably exaggerates differences between layers. The slab's free faces can set its gap. The melt's height is fixed by an assumed volume for each oxide, which the added thickness mostly repeats.", "note": "This is one small glass. Its step scatters from glass to glass by 0.6 to 1.2 V, depending on the layer, so only the mean of many is a prediction. A state's shares are as the DFT code divides it among the atoms, and another division would give other shares.", "zero_of_the_shifts": "The blank only adds HfO₂ to HfO₂, which should shift nothing, yet its vacuum step lies 0.26 ± 0.05 V from that of the stack with no layer, for an unknown cause. So the zero of these shifts is unsure by about that much, and those from the blank were mostly more negative than the measured ones.", "threshold_shift_of_all_cells_V": {"mean": -0.286, "standard_error": 0.068, "cells": 128, "mean_from_the_stack_with_no_layer": -0.021}, "r2SCAN": {"vacuum_step_hafnia_less_silica_eV": -1.489, "slab_gap_eV": 4.131, "highest_filled_state_shares": {"O": 0.96, "Si": 0.01, "Hf": 0.01, "Zr": 0.02, "Y": 0.0}, "lowest_empty_state_shares": {"O": 0.41, "Si": 0.0, "Hf": 0.36, "Zr": 0.2, "Y": 0.02}, "threshold_shift_V": -0.366, "largest_force_left_eV_per_angstrom": 0.116, "dopants": {"Y": {"effective_coordination_number": 5.65, "oxygen_bond_angstrom": 2.284, "share_of_its_oxygens_on_Si": 0.44, "share_of_its_oxygens_on_Hf": 0.44}, "Zr": {"effective_coordination_number": 5.24, "oxygen_bond_angstrom": 2.073, "share_of_its_oxygens_on_Si": 0.3, "share_of_its_oxygens_on_Hf": 0.5}}, "Si_O_Si_bridges": 42, "oxygens_on_one_Si": 12, "O_O_bonds": 0}, "structure_from_the_learned_potentials": {"cell_angstrom": [10.5, 10.5, 29.0], "elements": "O O O O O O O O O O Si O O Si O Si O Si Si Si O O Si O Si Si O O O O O O O O O Si Si Si Si O O O O Si Si Si Si O O O O O O Si O Si Si Si O Si Si O O O Si O O O O O O O Hf O O Hf O O O Hf Hf O Hf O Hf Hf Hf Hf O Hf O O Hf O O O Hf Hf Hf O O O O O O O O O O O O Hf Hf O Hf Hf O O O Hf O O Hf O O O O O Hf O O O O O O Hf O O Hf O O O O Hf O O Zr O Zr Y O Y Y O O Y O Zr O Zr O O O O O O", "tags": "0000001010011001100101110011100000010111111100110101001010111010101111111112112222111122112121221122222111122212112212111111212121221221221122221111111111111111111111", "positions_angstrom": [[5.554, 1.892, 6.106], [6.562, 4.452, 5.597], [10.26, 9.547, 7.543], [0.335, 1.472, 8.662], [4.855, 10.169, 7.47], [3.696, 0.195, 5.129], [0.46, 4.567, 9.914], [0.95, 10.071, 5.216], [2.75, 9.484, 11.005], [6.982, 8.707, 7.571], [5.445, 3.518, 6.4], [1.987, 5.666, 12.759], [4.676, 0.774, 11.272], [2.313, 3.588, 6.033], [0.058, 5.784, 7.809], [4.264, 6.318, 9.351], [2.469, 1.498, 12.167], [0.138, 5.9, 6.194], [1.889, 1.726, 8.266], [3.534, 5.694, 12.267], [4.656, 7.613, 8.375], [2.819, 5.666, 8.727], [1.375, 5.001, 14.132], [7.024, 6.404, 13.214], [2.177, 0.62, 5.59], [10.296, 10.442, 8.872], [9.292, 5.116, 11.786], [9.385, 8.151, 14.171], [9.568, 2.536, 11.016], [8.821, 9.131, 5.512], [3.919, 3.954, 5.942], [5.776, 3.847, 7.99], [0.394, 7.495, 5.844], [2.238, 0.575, 7.198], [6.264, 9.827, 5.33], [6.075, 10.46, 11.131], [7.304, 8.705, 5.958], [3.138, 0.572, 10.93], [1.363, 8.557, 10.858], [1.779, 3.325, 13.682], [8.878, 0.29, 9.576], [5.732, 5.589, 9.597], [3.772, 6.53, 10.903], [3.153, 2.838, 12.929], [7.601, 5.665, 6.04], [6.919, 4.729, 8.794], [8.746, 1.101, 10.999], [6.424, 9.545, 12.371], [7.612, 5.646, 7.662], [4.368, 6.452, 13.415], [9.173, 5.46, 5.593], [0.848, 8.27, 12.357], [2.057, 3.175, 7.581], [10.387, 9.056, 6.0], [0.542, 9.664, 10.042], [5.102, 0.3, 5.986], [5.774, 6.377, 14.234], [5.566, 8.991, 8.336], [1.201, 7.208, 9.952], [0.481, 8.223, 13.965], [9.505, 4.11, 10.566], [7.103, 7.134, 5.503], [1.133, 6.92, 14.742], [1.957, 2.213, 5.167], [1.172, 5.803, 9.085], [1.336, 4.87, 5.683], [5.904, 9.546, 9.795], [6.069, 7.64, 15.23], [4.156, 2.402, 14.116], [8.13, 4.126, 9.64], [2.772, 1.393, 9.582], [7.512, 3.46, 13.36], [5.463, 3.045, 18.54], [7.772, 3.051, 16.016], [9.1, 7.398, 17.982], [1.326, 7.208, 22.338], [8.269, 5.786, 15.908], [6.125, 7.195, 18.067], [8.326, 5.843, 23.814], [10.077, 4.543, 23.443], [4.829, 1.959, 22.341], [4.829, 5.84, 23.81], [10.226, 5.674, 19.748], [0.188, 0.16, 18.246], [8.767, 4.306, 17.224], [7.543, 7.543, 16.679], [6.575, 9.792, 23.44], [6.579, 4.547, 23.441], [8.312, 1.685, 20.242], [6.919, 0.186, 19.8], [6.575, 8.32, 22.048], [6.972, 4.481, 18.282], [1.326, 1.958, 22.342], [3.506, 3.697, 18.313], [1.325, 8.648, 23.863], [8.324, 0.59, 23.818], [4.131, 8.201, 18.496], [10.149, 8.758, 18.924], [10.074, 9.794, 23.441], [3.077, 3.069, 22.057], [10.077, 3.07, 22.055], [8.323, 8.649, 23.86], [4.83, 3.4, 23.868], [4.684, 6.991, 20.171], [5.371, 9.756, 18.835], [2.981, 6.47, 18.107], [0.143, 5.317, 17.59], [4.823, 0.59, 23.813], [10.077, 8.319, 22.051], [3.076, 8.321, 22.051], [2.714, 9.351, 19.331], [8.326, 7.208, 22.336], [3.244, 5.187, 19.716], [8.414, 9.506, 19.635], [4.826, 7.208, 22.336], [3.078, 4.543, 23.443], [1.415, 1.798, 20.167], [1.327, 5.839, 23.811], [3.647, 9.11, 16.686], [6.513, 5.963, 19.684], [6.798, 1.336, 18.101], [0.916, 8.355, 17.208], [1.448, 6.472, 16.74], [4.879, 1.682, 20.08], [8.327, 3.4, 23.868], [1.405, 4.689, 20.086], [10.074, 5.791, 21.855], [5.088, 2.508, 16.592], [8.327, 1.957, 22.343], [6.645, 0.9, 15.036], [1.326, 3.397, 23.871], [3.069, 0.542, 21.856], [9.315, 3.94, 19.296], [3.076, 5.792, 21.857], [10.072, 0.541, 21.858], [3.061, 0.74, 19.671], [4.826, 8.648, 23.864], [6.574, 0.542, 21.857], [10.057, 2.012, 19.345], [8.326, 6.586, 20.275], [1.323, 0.589, 23.815], [6.578, 5.792, 21.853], [6.579, 3.07, 22.054], [3.075, 9.795, 23.441], [5.685, 4.92, 14.989], [7.131, 1.216, 11.073], [8.495, 5.134, 13.595], [9.714, 2.4, 17.401], [1.789, 10.153, 16.685], [0.558, 1.108, 13.696], [5.149, 4.449, 20.038], [5.341, 0.151, 16.68], [2.964, 2.923, 16.228], [9.388, 0.649, 14.919], [0.751, 7.436, 19.999], [7.907, 9.727, 13.836], [9.338, 0.332, 12.309], [8.354, 1.116, 16.443], [1.189, 9.571, 14.601], [6.15, 2.967, 14.68], [1.596, 1.358, 15.635], [10.326, 4.686, 14.408], [7.612, 9.58, 16.543], [3.156, 1.012, 17.679], [3.83, 4.056, 12.082], [2.266, 4.945, 15.553]]}, "structure_after_r2SCAN": {"cell_angstrom": [10.5, 10.5, 29.0], "elements": "O O O O O O O O O O Si O O Si O Si O Si Si Si O O Si O Si Si O O O O O O O O O Si Si Si Si O O O O Si Si Si Si O O O O O O Si O Si Si Si O Si Si O O O Si O O O O O O O Hf O O Hf O O O Hf Hf O Hf O Hf Hf Hf Hf O Hf O O Hf O O O Hf Hf Hf O O O O O O O O O O O O Hf Hf O Hf Hf O O O Hf O O Hf O O O O O Hf O O O O O O Hf O O Hf O O O O Hf O O Zr O Zr Y O Y Y O O Y O Zr O Zr O O O O O O", "tags": "0000001010011001100101110011100000010111111100110101001010111010101111111112112222111122112121221122222111122212112212111111212121221221221122221111111111111111111111", "positions_angstrom": [[5.554, 1.892, 6.106], [6.562, 4.452, 5.597], [10.26, 9.547, 7.543], [0.335, 1.472, 8.662], [4.855, 10.169, 7.47], [3.696, 0.195, 5.129], [0.478, 4.547, 9.893], [0.95, 10.071, 5.216], [2.77, 9.466, 10.947], [6.982, 8.707, 7.571], [5.445, 3.518, 6.4], [1.895, 5.636, 12.663], [4.661, 0.792, 11.249], [2.313, 3.588, 6.033], [0.058, 5.784, 7.809], [4.263, 6.312, 9.33], [2.43, 1.472, 12.115], [0.138, 5.9, 6.194], [1.889, 1.726, 8.266], [3.453, 5.685, 12.209], [4.656, 7.613, 8.375], [2.824, 5.654, 8.698], [1.301, 4.977, 14.048], [6.905, 6.388, 13.115], [2.177, 0.62, 5.59], [10.296, 10.442, 8.872], [9.298, 5.15, 11.733], [9.339, 8.113, 14.052], [9.563, 2.539, 11.007], [8.821, 9.131, 5.512], [3.919, 3.954, 5.942], [5.776, 3.847, 7.99], [0.394, 7.495, 5.844], [2.238, 0.575, 7.198], [6.264, 9.827, 5.33], [6.055, 10.474, 11.112], [7.304, 8.705, 5.958], [3.133, 0.558, 10.897], [1.376, 8.547, 10.809], [1.714, 3.309, 13.589], [8.869, 0.296, 9.552], [5.731, 5.591, 9.591], [3.741, 6.532, 10.867], [3.099, 2.83, 12.851], [7.601, 5.665, 6.04], [6.919, 4.729, 8.794], [8.727, 1.113, 10.966], [6.365, 9.564, 12.361], [7.612, 5.646, 7.662], [4.242, 6.458, 13.375], [9.173, 5.46, 5.593], [0.851, 8.26, 12.297], [2.057, 3.175, 7.581], [10.387, 9.056, 6.0], [0.543, 9.673, 10.038], [5.102, 0.3, 5.986], [5.669, 6.367, 14.154], [5.566, 8.991, 8.336], [1.201, 7.206, 9.902], [0.44, 8.211, 13.883], [9.514, 4.112, 10.538], [7.103, 7.134, 5.503], [1.078, 6.903, 14.645], [1.957, 2.213, 5.167], [1.181, 5.788, 9.064], [1.336, 4.87, 5.683], [5.9, 9.546, 9.791], [5.981, 7.625, 15.145], [4.105, 2.396, 14.032], [8.135, 4.116, 9.624], [2.788, 1.399, 9.562], [7.467, 3.518, 13.265], [5.452, 3.066, 18.421], [7.734, 3.061, 15.899], [9.041, 7.416, 17.836], [1.31, 7.203, 22.207], [8.2, 5.798, 15.774], [6.084, 7.217, 17.957], [8.309, 5.837, 23.682], [10.06, 4.538, 23.311], [4.812, 1.954, 22.21], [4.812, 5.834, 23.679], [10.201, 5.658, 19.629], [0.13, 0.158, 18.118], [8.748, 4.318, 17.079], [7.482, 7.554, 16.552], [6.558, 9.786, 23.309], [6.562, 4.541, 23.31], [8.293, 1.683, 20.105], [6.883, 0.196, 19.676], [6.558, 8.314, 21.917], [6.956, 4.505, 18.154], [1.309, 1.952, 22.211], [3.49, 3.704, 18.2], [1.308, 8.643, 23.732], [8.308, 0.585, 23.686], [4.098, 8.202, 18.37], [10.104, 8.75, 18.792], [10.058, 9.788, 23.31], [3.061, 3.064, 21.925], [10.06, 3.064, 21.923], [8.307, 8.644, 23.729], [4.813, 3.394, 23.736], [4.655, 7.001, 20.052], [5.305, 9.78, 18.738], [2.954, 6.47, 17.995], [0.105, 5.34, 17.468], [4.806, 0.585, 23.682], [10.06, 8.314, 21.92], [3.06, 8.315, 21.92], [2.662, 9.35, 19.192], [8.309, 7.202, 22.204], [3.217, 5.187, 19.591], [8.367, 9.511, 19.501], [4.809, 7.202, 22.205], [3.061, 4.538, 23.312], [1.403, 1.781, 20.028], [1.31, 5.833, 23.68], [3.604, 9.104, 16.575], [6.49, 5.976, 19.552], [6.761, 1.34, 17.98], [0.864, 8.348, 17.089], [1.426, 6.475, 16.63], [4.868, 1.701, 19.964], [8.31, 3.395, 23.736], [1.382, 4.674, 19.957], [10.057, 5.785, 21.724], [5.062, 2.51, 16.482], [8.31, 1.951, 22.211], [6.613, 0.927, 14.927], [1.309, 3.392, 23.739], [3.052, 0.536, 21.725], [9.286, 3.938, 19.169], [3.06, 5.787, 21.725], [10.055, 0.536, 21.726], [3.058, 0.725, 19.545], [4.809, 8.642, 23.733], [6.557, 0.536, 21.725], [10.041, 2.024, 19.219], [8.307, 6.592, 20.14], [1.307, 0.584, 23.684], [6.561, 5.786, 21.722], [6.562, 3.065, 21.922], [3.058, 9.789, 23.31], [5.575, 4.912, 14.907], [7.114, 1.225, 11.045], [8.44, 5.196, 13.513], [9.685, 2.41, 17.28], [1.738, 10.15, 16.583], [0.51, 1.118, 13.621], [5.13, 4.467, 19.912], [5.276, 0.166, 16.546], [2.936, 2.922, 16.132], [9.377, 0.62, 14.871], [0.714, 7.427, 19.864], [7.88, 9.729, 13.778], [9.307, 0.323, 12.264], [8.304, 1.126, 16.351], [1.129, 9.556, 14.53], [6.112, 2.982, 14.574], [1.57, 1.354, 15.537], [10.259, 4.659, 14.372], [7.541, 9.586, 16.395], [3.136, 1.011, 17.559], [3.773, 4.054, 12.011], [2.219, 4.933, 15.452]]}, "run_times": ["melt and quench of 2 cells with the learned potential PET-MAD, 64 runs (166 atoms): 2,063 to 6,118 s each on 4 vCPUs (AMD EPYC, Intel Xeon).", "r²SCAN relaxation, 128 runs (166 atoms): 125 to 1,102 s each on 16 vCPUs (AMD EPYC, Intel Xeon).", "HSE06 single point, 4 runs (166 atoms): 423 to 1,475 s each on 16 vCPUs (AMD EPYC, Intel Xeon)."]}